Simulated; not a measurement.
{"film": "amorphous InGaZnO₄ of low density (5.24 g/cm³)", "defect": "one Cl in place of an O", "series": "Cl atoms in place of O in amorphous InGaZnO₄ of low density (5.24 g/cm³), from site to site", "method": "Plane-wave PAW DFT in our DFT code, at the one k-point (¼, ¼, ¼) and at the film's own fixed lattice. r²SCAN found the structures, with the middle of a smooth cutoff at 330 eV in the searches and then at 540 eV. HSE06, DD-PBE0 and HISS are single points at those structures, at 510 eV. DD-PBE0 has 1/ε∞ = 0.307 of exact exchange, by the film's calculated ε∞, and HISS is a double range-separated hybrid. An even number of electrons was relaxed without spin, and then tested for a lower magnetic state in r²SCAN, but not in the hybrids. \"HSE06, relaxed\" is no single point, but has each structure converged again in HSE06. At each charge DFT relaxed starting structures about the site. Where a first round of those gave a form of the wanted sort, with an even number of electrons, a learned potential proposed more. The lowest form of that sort was taken, which needn't be the lowest in the cell. Where hops were searched, it then settled, step by step, into any lower minimum that it reaches with its charge kept, either over less than 0.2 eV or, if that minimum is no hop away, by a way no higher than its lowest hop. The film wasn't annealed about it. At +1 it's the ion Cl⁻ at the chosen O's site, or within 2.5 Å of it. At −1, r²SCAN searched for a form that traps two further electrons on metals, of which one lies within 4.2 Å of that site or of the ion. Where there is none, or the level (+1/−1) lies over the conduction edge, it's a shallow donor as far as this search shows, and any such trap is at most metastable. Its starts had the ion at or beside its site, so that form and level are for an ion that has had no time to diffuse away. Parting into a neutral vacancy and a distant ion is often lower, and is estimated apart, where both were calculated. That adds the vacancy's formation energy to that of the added ion that is its cell's lowest in r²SCAN, with no interaction or barrier. Charge 0 wasn't searched, since all three traps of one electron that we tested gave it to the band in a larger cell. A formation energy has the Fermi level at the same method's conduction edge, counts Cl from ½Cl₂ and O from ½O₂ at rest, and has Kumagai and Oba's correction for a charge's images. A level (q/q′) is the Fermi level at which those charges' lowest forms tie. Unless they say otherwise, levels are counted from the same method's conduction edge in the perfect cell, with its atoms at rest, so a positive one is in the band. The valence edge is that cell's highest filled level, and a level under it means that the holes would rather be in the band. Two charges' forms may lie at different places, and what is calculated from both then includes the energy of that move. The edges are from a 2×2×2 mesh through Γ. Electrons that spread over more than a quarter of the atoms are the band's, and give no value. Atoms' charges and spins, lengths and harmonic wavenumbers are r²SCAN's, the last with all but the defect's own atoms held. A free energy adds the ideal gases, those atoms' modes and an O₂'s spin states, less the chosen O's three modes for each O of the film that those atoms include or replace, and no other change in the film's vibrations or edges. To see whether the glass itself had relaxed, each of r²SCAN's forms was undone and relaxed, which can miss a gain. A form one hop away wasn't, and may include one. It's the end of a hop that was recorded, and others may end lower. In, Ga and Zn count as bonded to O, F or N within 2.65, 2.35 and 2.5 Å, and to Cl within 0.35 more. Two anions are bonded within 2.1 Å, or 2.3 with Cl. A metal's count of O leaves out an added O₂. Its bond to O is broken or made if it passes that length by 0.15 Å on both sides. Coordinates are in Å from the middle of the defect's anions, or from the O that has most of a lone hole, as are a form's distances to the chosen site and to other forms. The film's change leaves out any atom that is added or taken out, with its bonds.", "film's_making": "The film is modelled by 8 cubic, periodic and stoichiometric cells of 168 atoms, with no surface and no hydrogen of their own. A learned potential cooled each from a melt, at 10 K/ps from 1,900 to 700 K, in a swollen box that it then released, which left it less dense, with wider voids. r²SCAN relaxed the cells to zero pressure, though a cube keeps a shear stress of about 1 GPa, and aged them: it put a vacancy (neutral, and +2) or a proton at each O, or a hydride beside each metal atom, relaxed, undid that and relaxed again, and kept any form that was over 0.04 eV lower with no O–O or metal–metal bond. A wider search can still find lower ones. A sputtered or ALD film isn't made so, and its structure may differ.", "known_errors": "At 30 sites of ten such defects in three compositions, r²SCAN's search was repeated with up to twice the starts and other random shakes. Of their 55 forms, 51 kept their energy within 0.05 eV. The other four differed by 0.3 to 0.5 eV (20 to 35% of r²SCAN's mean gap), two each way, so a search can miss a lower form. The two that fell were among the five traps beside F or Cl, so the level (+1/−1) may well be too high, there by 0.15 eV. In cells four times as large, relaxed again in r²SCAN at the lower cutoff and with no new search, 55 formation energies moved by 0.13 eV, and 39 levels by 0.12 (root mean squares; both about 9% of that gap). Those of charged added O, of two holes and of two trapped electrons moved by up to 0.5. At the same structures, 16 r²SCAN levels differed in VASP by 0.04 eV, and 47 formation energies by 0.08 (root mean squares; 3 and 6% of that gap). At 15 sites this defect's formation energy at +1 was higher there, by 0.13 eV (9%) on average, for a reason that we haven't traced. From each method's conduction edge, 27 two-electron levels of added O, and of N, F or Cl in an O's place, lay on average 0.60 eV higher in r²SCAN than in the RPA with G₀W₀'s edge, and 0.42 higher in HSE06 (20 and 14% of G₀W₀'s gap). DD-PBE0's and HISS's differed from the RPA's by 2 and 4% of it (root mean squares).", "lab_check": "No energy or level of this defect in an amorphous film was compared with a measurement, so those and their trends with composition are unchecked. In crystals, the enthalpies of making ZnCl₂, GaCl₃ and InCl₃ from their metals' oxides and Cl₂, with O₂ given off, were compared with measured ones, at 298 K and with r²SCAN's harmonic modes. HSE06's were 0.06 eV off for each Cl (a root mean square; 25% of these small enthalpies), within our bar of 0.2 eV, r²SCAN's 28%, DD-PBE0's 24% and HISS's 9%. HSE06's changes between metals were off by 12% of the measured changes, within our bar of 50%. None has dispersion, which would lower these open crystals, so errors may cancel there. HSE06's gap of amorphous InGaZnO₄ is 21% under measured ones, and DD-PBE0's and HISS's are 8 to 9% over.", "cell": {"atoms": "In24 Ga24 Zn24 O96", "side_Å": 13.11, "film's_density_g/cm³": 5.24}, "site": "cell 2, site 117 (In2Zn2), an O that was chosen at random, apart from its cell's others", "that_O_in_the_perfect_film": {"its_metals_(and_how_many_O_each_has)": "Zn at 1.99 Å (4 O), Zn at 2.00 Å (4 O), In at 2.05 Å (5 O), In at 2.16 Å (6 O)", "Bader_charge_e": -1.29, "electron's_potential_energy_over_the_mean_at_O_eV": -0.17, "atoms_within_3.5_Å_of_it_xyz": "O 0.00 0.00 0.00; Zn -1.19 -0.62 -1.47; Zn 1.82 -0.50 -0.68; In 0.13 1.70 1.13; In -0.29 -1.69 1.31; O 1.92 -1.78 0.78; O -1.54 -2.27 -0.35; O 1.40 0.11 -2.50; O -1.26 1.05 -2.55; O -1.85 1.27 2.21; O 2.01 2.42 0.58; O -1.15 3.07 0.28; O 0.50 -1.02 3.11; Ga 0.46 1.67 -2.92"}, "cell's_gap_eV": {"r²SCAN": 1.27, "HSE06": 2.42, "DD-PBE0": 3.67, "HISS": 3.29, "HSE06, relaxed": 2.49}, "calculated_static_permittivity_in_the_correction": 10.0, "charges": [{"charge": "+1", "starting_structures": "35", "it_is": "a chloride ion", "its_anions": [{"atom": "Cl", "its_metals_(and_how_many_O_each_has)": "Zn at 2.39 Å (3 O), Zn at 2.54 Å (3 O), In at 2.55 Å (5 O)", "Bader_charge_e": -0.62}], "from_the_chosen_site_Å": 0.68, "film's_change": {"furthest_move": "In by 2.61 Å", "move_over_0.5_Å": "1 In, 4 O and 1 Zn", "bonds_broken": "1 In–O and 1 Zn–O", "bonds_made": "2 In–O"}, "atoms_within_3.5_Å_xyz": "Cl 0.00 0.00 0.00; Zn 2.01 -1.04 -0.77; Zn -1.23 -1.43 -1.71; In -0.28 -2.21 1.25; O -0.89 2.77 0.47; O -1.94 0.52 2.23; O 1.42 -0.61 -2.59; O 1.88 -2.30 0.67; O -1.27 0.21 -2.76; O 1.95 2.34 0.62; Ga 0.43 0.90 -3.06; O -1.38 -2.90 -0.45; Ga -2.44 1.95 1.21; O 0.52 -1.41 3.05", "its_own_atoms'_wavenumbers_cm⁻¹": [261, 208, 156], "formation_energy_eV": {"r²SCAN": 1.0, "HSE06": 1.33, "DD-PBE0": 1.85, "HISS": 1.77, "HSE06, relaxed": 1.37}, "of_which_the_images'_correction_in_r²SCAN_eV": 0.07, "to_add_for_a_free_energy_eV": {"against": "1 bar of Cl₂ and 0.2 bar of O₂"}}, {"charge": "−1", "starting_structures": "44, of which 32 shared their charge with a band, or had no bond to hold it", "it_is": "a chloride ion, with two electrons trapped near it", "its_anions": [{"atom": "Cl", "its_metals_(and_how_many_O_each_has)": "Zn at 2.49 Å (4 O), In at 2.70 Å (5 O)", "Bader_charge_e": -0.7}], "trapped_electrons": {"of_the_highest_filled_level": "In with 4 O has 26% (and gains 0.76 e), In with 5 O has 12% (and gains 0.34 e)", "closest_of_those_metals": "In–In at 2.80 Å, against 3.42 in the perfect film"}, "from_the_chosen_site_Å": 2.92, "film's_change": {"furthest_move": "O by 1.73 Å", "move_over_0.5_Å": "2 O and 2 Zn", "bonds_broken": "1 In–O and 2 Zn–O", "bonds_made": "3 Zn–O"}, "atoms_within_3.5_Å_xyz": "Cl 0.00 0.00 0.00; Zn 1.91 0.13 -1.59; In -0.49 -2.06 1.68; O -1.58 -2.42 -0.38; O -2.09 -0.45 2.00; O 2.77 -1.09 -0.44; In 2.48 -0.42 1.69; O 0.66 -0.52 -2.94; O 0.68 -0.85 2.88; In -0.52 -2.03 -2.28; O -1.35 2.76 0.87; O -1.45 1.86 -2.17; O 1.53 1.94 -2.20; Zn -0.38 0.71 3.39", "its_own_atoms'_wavenumbers_cm⁻¹": [245, 168, 140], "trapped_electrons'_Kohn–Sham_level_from_the_conduction_edge_eV": {"r²SCAN": -0.26, "HSE06": -0.83, "DD-PBE0": -1.89, "HISS": -1.33, "HSE06, relaxed": -0.98}, "formation_energy_eV": {"r²SCAN": 2.81, "HSE06": 2.71, "DD-PBE0": 2.24, "HISS": 2.65, "HSE06, relaxed": 2.66}, "of_which_the_images'_correction_in_r²SCAN_eV": 0.13, "to_add_for_a_free_energy_eV": {"against": "1 bar of Cl₂ and 0.2 bar of O₂", "100 °C": -0.06}}], "between_the_charges'_forms_in_r²SCAN_Å": {"+1 and −1": 3.2}, "levels_from_the_conduction_edge_eV": {"(+1/−1)": {"r²SCAN": 0.9, "HSE06": 0.69, "DD-PBE0": 0.2, "HISS": 0.44, "HSE06, relaxed": 0.65}}, "stablest_of_these_charges_at_the_conduction_edge,_before_any_hop": {"r²SCAN": "+1", "HSE06": "+1", "DD-PBE0": "+1", "HISS": "+1", "HSE06, relaxed": "+1"}, "those_methods_agree_on_it": true, "formation_energy_of_this_site's_bare_vacancy,_before_any_settling_elsewhere,_by_charge_eV": {"+2": {"r²SCAN": 3.27, "HSE06": 3.66, "DD-PBE0": 4.89, "HISS": 4.97, "HSE06, relaxed": 3.75}, "0": {"r²SCAN": 3.43, "HSE06": 3.21, "DD-PBE0": 3.34, "HISS": 3.64, "HSE06, relaxed": 3.2}}, "energy_of_filling_it_from_½Cl₂,_with_electrons_at_the_conduction_edge_eV": {"from charge 0 to +1": {"r²SCAN": -2.43, "HSE06": -1.88, "DD-PBE0": -1.49, "HISS": -1.87, "HSE06, relaxed": -1.83}, "from charge +2 to +1": {"r²SCAN": -2.27, "HSE06": -2.34, "DD-PBE0": -3.05, "HISS": -3.2, "HSE06, relaxed": -2.38}}, "if_it_parts_into_that_vacancy_and_a_distant_ion": {"added_ions_compared_in_this_cell": 1, "formation_energy_of_the_lowest_at_−1_eV": {"r²SCAN": -1.35, "HSE06": -1.36, "DD-PBE0": -1.97, "HISS": -1.99, "HSE06, relaxed": -1.4}, "its_sum_with_the_neutral_vacancy's_eV": {"r²SCAN": 2.08, "HSE06": 1.85, "DD-PBE0": 1.36, "HISS": 1.65, "HSE06, relaxed": 1.8}, "that_sum_over_the_searched_form_at_−1_eV": {"r²SCAN": -0.73, "HSE06": -0.86, "DD-PBE0": -0.88, "HISS": -1.0, "HSE06, relaxed": -0.86}, "level_(+1/−1)_with_that_sum,_from_the_conduction_edge_eV": {"r²SCAN": 0.54, "HSE06": 0.26, "DD-PBE0": -0.24, "HISS": -0.06, "HSE06, relaxed": 0.21}}, "notes": ["At charge −1 the ion lies 2.9 Å from its site, so that form may be better seen as an added ion near a neutral vacancy.", "At charge +1, the film doesn't go back once the defect is undone, but in r²SCAN stays 0.60 eV over where it began.", "At charge −1, in r²SCAN, the highest filled level lies over the conduction edge or within 0.3 eV of it, so in a larger cell the band may take its electrons.", "In r²SCAN, HSE06, DD-PBE0, HISS and relaxed HSE06 it's a shallow donor here, unless the ion can leave its site behind, and this form at −1 is at most metastable."], "note_on_the_runs": "A run of rough relaxations has up to four, with the time of all and the steps of the longest.", "run_times": ["rough r²SCAN relaxations of a search, in our DFT code, 38 runs (168 atoms): 135 to 2,973 s each on 4 vCPUs (AMD EPYC, Intel Xeon).", "relaxations with a learned potential, and not DFT (168 atoms): 9 s on one shared H100.", "r²SCAN relaxation and single point, in our DFT code, 4 runs (168 atoms): 263 to 560 s each on 8 vCPUs (Intel Xeon).", "single points in HSE06, DD-PBE0, HISS, with the search for lower states, in our DFT code, 2 runs (168 atoms): 53 to 69 s each on one H100.", "HSE06 relaxation and single point, in our DFT code, 2 runs (168 atoms): 25 to 35 s each on one H100.", "r²SCAN force constants by finite differences, in our DFT code, 3 runs (168 atoms): 306 to 596 s each on 8 vCPUs (AMD EPYC, Intel Xeon).", "the molecule Cl₂ in each method, with its modes, in our DFT code (2 atoms): 120 s on 8 vCPUs (AMD EPYC).", "the molecule O₂ in each method, in our DFT code (2 atoms): 46 s on one H200.", "rough r²SCAN relaxations of a search, in our DFT code (168 atoms): 63 s on 8 vCPUs (AMD EPYC).", "single points in HSE06, DD-PBE0, HISS, with the search for lower states, in our DFT code (168 atoms): 43 s on one H200.", "HSE06 relaxation and single point, in our DFT code (168 atoms): 28 s on one H200.", "single points in r²SCAN, HSE06, DD-PBE0, HISS, with the search for lower states, in our DFT code (168 atoms): 124 s on one H200.", "single points in HSE06, with the search for lower states, in our DFT code (168 atoms): 39 s on one H200."]}